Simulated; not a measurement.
{"material": "β-Al₀.₂₅In₀.₂₅Ga₁.₅O₃/β-Al₁.₂₅Ga₀.₇₅O₃ on β-Ga₂O₃(010)", "family": "junctions of β-Ga₂O₃'s alloys", "design": {"substrate": "beta-Ga2O3", "face": "010", "first": "beta-Al0.25In0.25Ga1.5O3", "second": "beta-Al1.25Ga0.75O3"}, "junction": "β-Al₀.₂₅In₀.₂₅Ga₁.₅O₃/β-Al₁.₂₅Ga₀.₇₅O₃ on β-Ga₂O₃(010)", "structure": "β-gallia", "substrate": "β-Ga₂O₃", "face": "(010)", "method": {"program": "dft", "version": "0.2.0 for most permittivities and relaxations of superlattices", "settings": "PAW at 520 eV. Each layer is relaxed in r²SCAN as a strained bulk crystal. Its band edges are those of a dielectric-dependent hybrid, which is PBE0 with its share of exact exchange set once to the inverse of the layer's electronic permittivity in r²SCAN. r²SCAN adds the shifts from a finer k-mesh and from spin–orbit coupling. The potentials at the atoms of an r²SCAN superlattice line up the two layers, whose middles are held while the interfaces relax, and the barriers are the mean of its two interfaces'."}, "check_against_measurements": {"summary": "The barrier for electrons was compared with 10 measured junctions of β-(Al,Ga)₂O₃ on β-Ga₂O₃ (Bhuiyan et al., 2020, 2021 and 2023; Wakabayashi et al., 2018), each a valence offset from photoemission plus measured gaps, with up to 52% Al, which was rounded to eighths. Its mean error was 0.07 eV in a value and 0.12 eV in a change between two junctions, but nine of the ten come from one laboratory and are uncertain by 0.15 to 0.2 eV, and four are on (100), which isn't offered here since its calculated value depends by up to 0.2 eV on where the alloy's cell is cut. The barrier for holes, on which the type of alignment rests, failed its check, and the face's effect, alloys with In or more Al, other substrates and the gaps are unchecked.", "properties": {"barrier for electrons": {"bar": "met", "least_change_taken_as_resolved": "0.2 eV"}}, "failed": {"barrier for holes": "an error in a change of 0.133 eV, against a bar of 0.06 and 0.125 for predicting no change"}}, "warnings": "An alloy is one small ordered cell, the interfaces are undoped, and the atoms don't vibrate. Whether a layer could be grown, or would relax its strain, separate or take another structure, is untested.", "definitions": "The barrier for electrons is the second layer's conduction edge less the first's, and that for holes is the first's valence edge less the second's. Of the four methods, the last is the result, and the only one that the check against measurements speaks of. The substrate only sets the lattice in the plane. Strain is positive under tension, against a lattice that in an alloy is interpolated linearly between calculated ones.", "barriers_from_the_first_layer_into_the_second_eV": {"r²SCAN": {"electrons": 1.191, "holes": -0.243}, "HSE06": {"electrons": 1.157, "holes": -0.193}, "dielectric-dependent hybrid": {"electrons": 1.297, "holes": 0.055}, "that hybrid with spin–orbit coupling": {"electrons": 1.297, "holes": 0.054}}, "calculated_alignment": "between straddling and staggered, as one barrier is under 0.1 eV", "layers": [{"material": "β-Al₀.₂₅In₀.₂₅Ga₁.₅O₃", "is_an_ordered_model_of_an_alloy": true, "strains_along_the_cell_vectors_in_the_plane_percent": [-0.5, -1.02], "principal_strains_in_the_plane_percent": [-1.34, -0.37], "strain_along_the_growth_percent": 0.46, "mean_bonds_A": {"In–O": 2.131, "Ga–O": 2.003, "Al–O": 1.948, "Ga–O in tetrahedra": 1.842}, "electronic_permittivity_r2scan": 3.69, "share_of_exact_exchange": 0.271, "orbitals_of_the_edges_r2scan": {"valence": {"O 2p": 0.985, "Ga 3d": 0.011}, "conduction": {"O 2s": 0.306, "O 2p": 0.038, "In 5s": 0.12, "Ga 4s": 0.487, "Ga 4p": 0.011, "Al 3s": 0.038}}, "gap_eV": {"r²SCAN": 2.966, "HSE06": 4.083, "dielectric-dependent hybrid": 5.015, "that hybrid with spin–orbit coupling": 5.016}, "structure_before_relaxing_A": {"symbols": ["O", "O", "O", "O", "O", "O", "O", "O", "O", "O", "O", "O", "In", "Ga", "Ga", "Al", "Ga", "Ga", "Ga", "Ga"], "cell": [[5.809, 0.0, 0.0], [-2.925066, 11.899769, 0.0], [0.0, 0.0, 3.08582]], "positions": [[0.156354, 1.963462, 0.0], [2.764431, 2.05866, 0.0], [0.04208, 5.902285, 0.0], [2.841854, 5.997484, 0.0], [0.119503, 9.841109, 0.0], [2.72758, 9.936307, 0.0], [4.304387, 0.047599, 1.54291], [1.582036, 3.891225, 1.54291], [4.190113, 3.986423, 1.54291], [-1.306179, 7.913346, 1.54291], [1.301898, 8.008545, 1.54291], [-1.420453, 11.85217, 1.54291], [2.990452, 4.045922, 0.0], [-0.106518, 7.853848, 0.0], [1.356015, 1.903963, 1.54291], [1.527919, 9.995806, 1.54291], [4.354899, 1.070979, 0.0], [-1.470965, 10.82879, 0.0], [-0.008432, 4.878905, 1.54291], [2.892366, 7.020864, 1.54291]]}, "structure_after_relaxing_A": {"symbols": ["O", "O", "O", "O", "O", "O", "O", "O", "O", "O", "O", "O", "In", "Ga", "Ga", "Al", "Ga", "Ga", "Ga", "Ga"], "cell": [[5.809, 0.0, 0.0], [-2.925066, 11.899769, 0.0], [0.0, 0.0, 3.084163]], "positions": [[0.108369, 1.820526, 0.0], [2.705071, 1.898684, 0.0], [0.097661, 5.990014, 0.0], [2.887297, 6.192791, 0.0], [0.155158, 9.88106, 0.0], [2.656668, 9.942785, 0.0], [4.295977, -0.058725, 1.542082], [1.487696, 3.821811, 1.542082], [4.365185, 3.966412, 1.542082], [-1.253187, 8.006634, 1.542082], [1.317648, 8.125497, 1.542082], [-1.466552, 11.758752, 1.542082], [2.988538, 4.06399, 0.0], [-0.062183, 7.920304, 0.0], [1.283253, 1.776055, 1.542082], [1.506962, 10.015277, 1.542082], [4.30332, 0.946083, 0.0], [-1.503131, 10.758053, 0.0], [0.044103, 4.976214, 1.542082], [2.921489, 7.195474, 1.542082]]}}, {"material": "β-Al₁.₂₅Ga₀.₇₅O₃", "is_an_ordered_model_of_an_alloy": true, "strains_along_the_cell_vectors_in_the_plane_percent": [2.09, 2.33], "principal_strains_in_the_plane_percent": [2.06, 2.43], "strain_along_the_growth_percent": -1.56, "mean_bonds_A": {"Al–O": 1.946, "Al–O in tetrahedra": 1.797, "Ga–O in tetrahedra": 1.852}, "electronic_permittivity_r2scan": 3.28, "share_of_exact_exchange": 0.305, "orbitals_of_the_edges_r2scan": {"valence": {"O 2p": 0.98, "Al 3p": 0.006, "Ga 4p": 0.006}, "conduction": {"O 2s": 0.295, "O 2p": 0.07, "Al 3s": 0.232, "Al 3p": 0.006, "Ga 4s": 0.376, "Ga 4p": 0.022}}, "gap_eV": {"r²SCAN": 3.914, "HSE06": 5.047, "dielectric-dependent hybrid": 6.367, "that hybrid with spin–orbit coupling": 6.367}, "structure_before_relaxing_A": {"symbols": ["O", "O", "O", "O", "O", "O", "O", "O", "O", "O", "O", "O", "Al", "Al", "Al", "Al", "Al", "Ga", "Ga", "Ga"], "cell": [[5.809, 0.0, 0.0], [-2.925066, 11.899769, 0.0], [0.0, 0.0, 2.918885]], "positions": [[0.156354, 1.963462, 0.0], [2.764431, 2.05866, 0.0], [0.04208, 5.902285, 0.0], [2.841854, 5.997484, 0.0], [0.119503, 9.841109, 0.0], [2.72758, 9.936307, 0.0], [4.304387, 0.047599, 1.459442], [1.582036, 3.891225, 1.459442], [4.190113, 3.986423, 1.459442], [-1.306179, 7.913346, 1.459442], [1.301898, 8.008545, 1.459442], [-1.420453, 11.85217, 1.459442], [2.990452, 4.045922, 0.0], [-0.106518, 7.853848, 0.0], [1.356015, 1.903963, 1.459442], [1.527919, 9.995806, 1.459442], [4.354899, 1.070979, 0.0], [-1.470965, 10.82879, 0.0], [-0.008432, 4.878905, 1.459442], [2.892366, 7.020864, 1.459442]]}, "structure_after_relaxing_A": {"symbols": ["O", "O", "O", "O", "O", "O", "O", "O", "O", "O", "O", "O", "Al", "Al", "Al", "Al", "Al", "Ga", "Ga", "Ga"], "cell": [[5.809, 0.0, 0.0], [-2.925066, 11.899769, 0.0], [0.0, 0.0, 2.911936]], "positions": [[0.163925, 1.878439, 0.0], [2.797499, 2.056325, 0.0], [0.053176, 5.965688, 0.0], [2.836162, 5.921722, 0.0], [0.130848, 9.830662, 0.0], [2.664833, 9.999186, 0.0], [4.303023, 0.070143, 1.455968], [1.584389, 3.829642, 1.455968], [4.149592, 4.006646, 1.455968], [-1.25969, 7.895209, 1.455968], [1.298085, 8.052184, 1.455968], [-1.403967, 11.906521, 1.455968], [2.960225, 4.025649, 0.0], [-0.058758, 7.851049, 0.0], [1.377301, 1.873881, 1.455968], [1.480697, 10.052212, 1.455968], [4.361417, 1.082642, 0.0], [-1.487827, 10.809181, 0.0], [-0.015688, 4.853231, 1.455968], [2.904098, 7.037479, 1.455968]]}}], "superlattice": {"thicknesses_A": {"β-Al₀.₂₅In₀.₂₅Ga₁.₅O₃": 10.8, "β-Al₁.₂₅Ga₀.₇₅O₃": 10.2}, "atoms_held": [2, 5, 9, 12, 16, 19, 22, 25, 29, 32, 36, 39, 44, 47, 50, 53, 58, 61, 64, 67, 71, 74, 78, 81, 85, 88, 93, 96, 100, 103, 107, 110, 113, 116, 121, 124, 127, 130, 135, 138], "structure_before_relaxing_A": {"symbols": ["O", "O", "O", "O", "O", "O", "O", "O", "O", "O", "O", "O", "O", "O", "O", "O", "O", "O", "O", "O", "O", "O", "O", "O", "O", "O", "O", "O", "O", "O", "O", "O", "O", "O", "O", "O", "O", "O", "O", "O", "O", "O", "In", "In", "In", "In", "Ga", "Ga", "Ga", "Ga", "Ga", "Ga", "Al", "Al", "Al", "Al", "Ga", "Ga", "Ga", "Ga", "Ga", "Ga", "Ga", "Ga", "Ga", "Ga", "Ga", "Ga", "Ga", "Ga", "O", "O", "O", "O", "O", "O", "O", "O", "O", "O", "O", "O", "O", "O", "O", "O", "O", "O", "O", "O", "O", "O", "O", "O", "O", "O", "O", "O", "O", "O", "O", "O", "O", "O", "O", "O", "O", "O", "O", "O", "O", "O", "Al", "Al", "Al", "Al", "Al", "Al", "Al", "Al", "Al", "Al", "Al", "Al", "Al", "Al", "Al", "Al", "Al", "Ga", "Ga", "Ga", "Ga", "Ga", "Ga", "Ga", "Ga", "Ga", "Ga", "Ga"], "cell": [[5.809, 0.0, 0.0], [-2.925066, 11.899769, 0.0], [0.0, 0.0, 20.986346]], "positions": [[0.108369, 1.820526, -0.0], [0.108369, 1.820526, 3.084163], [0.108369, 1.820526, 6.168326], [0.108369, 1.820526, 9.252489], [2.705071, 1.898684, 3.084163], [2.705071, 1.898684, 6.168326], [2.705071, 1.898684, 9.252489], [0.097661, 5.990014, -0.0], [0.097661, 5.990014, 3.084163], [0.097661, 5.990014, 6.168326], [0.097661, 5.990014, 9.252489], [2.887297, 6.192791, 3.084163], [2.887297, 6.192791, 6.168326], [2.887297, 6.192791, 9.252489], [0.155158, 9.88106, -0.0], [0.155158, 9.88106, 3.084163], [0.155158, 9.88106, 6.168326], [0.155158, 9.88106, 9.252489], [2.656668, 9.942785, 3.084163], [2.656668, 9.942785, 6.168326], [2.656668, 9.942785, 9.252489], [1.370911, 11.841044, 1.542082], [1.370911, 11.841044, 4.626245], [1.370911, 11.841044, 7.710408], [1.487696, 3.821811, 1.542082], [1.487696, 3.821811, 4.626245], [1.487696, 3.821811, 7.710408], [1.487696, 3.821811, 10.794571], [4.365185, 3.966412, 1.542082], [4.365185, 3.966412, 4.626245], [4.365185, 3.966412, 7.710408], [-1.253187, 8.006634, 1.542082], [-1.253187, 8.006634, 4.626245], [-1.253187, 8.006634, 7.710408], [-1.253187, 8.006634, 10.794571], [1.317648, 8.125497, 1.542082], [1.317648, 8.125497, 4.626245], [1.317648, 8.125497, 7.710408], [-1.466552, 11.758752, 1.542082], [-1.466552, 11.758752, 4.626245], [-1.466552, 11.758752, 7.710408], [-1.466552, 11.758752, 10.794571], [2.988538, 4.06399, -0.0], [2.988538, 4.06399, 3.084163], [2.988538, 4.06399, 6.168326], [2.988538, 4.06399, 9.252489], [-0.062183, 7.920304, 3.084163], [-0.062183, 7.920304, 6.168326], [-0.062183, 7.920304, 9.252489], [1.283253, 1.776055, 1.542082], [1.283253, 1.776055, 4.626245], [1.283253, 1.776055, 7.710408], [1.506962, 10.015277, 1.542082], [1.506962, 10.015277, 4.626245], [1.506962, 10.015277, 7.710408], [1.506962, 10.015277, 10.794571], [4.30332, 0.946083, -0.0], [4.30332, 0.946083, 3.084163], [4.30332, 0.946083, 6.168326], [4.30332, 0.946083, 9.252489], [-1.503131, 10.758053, 3.084163], [-1.503131, 10.758053, 6.168326], [-1.503131, 10.758053, 9.252489], [0.044103, 4.976214, 1.542082], [0.044103, 4.976214, 4.626245], [0.044103, 4.976214, 7.710408], [2.921489, 7.195474, 1.542082], [2.921489, 7.195474, 4.626245], [2.921489, 7.195474, 7.710408], [2.921489, 7.195474, 10.794571], [0.163925, 1.878439, 12.250539], [0.163925, 1.878439, 15.162474], [0.163925, 1.878439, 18.07441], [2.797499, 2.056325, 12.250539], [2.797499, 2.056325, 15.162474], [2.797499, 2.056325, 18.07441], [2.797499, 2.056325, 0.0], [0.053176, 5.965688, 12.250539], [0.053176, 5.965688, 15.162474], [0.053176, 5.965688, 18.07441], [2.836162, 5.921722, 12.250539], [2.836162, 5.921722, 15.162474], [2.836162, 5.921722, 18.07441], [2.836162, 5.921722, 0.0], [0.130848, 9.830662, 12.250539], [0.130848, 9.830662, 15.162474], [0.130848, 9.830662, 18.07441], [2.664833, 9.999186, 12.250539], [2.664833, 9.999186, 15.162474], [2.664833, 9.999186, 18.07441], [2.664833, 9.999186, 0.0], [4.303023, 0.070143, 10.79457], [4.303023, 0.070143, 13.706507], [4.303023, 0.070143, 16.618443], [4.303023, 0.070143, 19.530378], [1.584389, 3.829642, 13.706507], [1.584389, 3.829642, 16.618443], [1.584389, 3.829642, 19.530378], [4.149592, 4.006646, 10.79457], [4.149592, 4.006646, 13.706507], [4.149592, 4.006646, 16.618443], [4.149592, 4.006646, 19.530378], [-1.25969, 7.895209, 13.706507], [-1.25969, 7.895209, 16.618443], [-1.25969, 7.895209, 19.530378], [1.298085, 8.052184, 10.79457], [1.298085, 8.052184, 13.706507], [1.298085, 8.052184, 16.618443], [1.298085, 8.052184, 19.530378], [1.521099, 0.006752, 13.706507], [1.521099, 0.006752, 16.618443], [1.521099, 0.006752, 19.530378], [2.960225, 4.025649, 12.250539], [2.960225, 4.025649, 15.162474], [2.960225, 4.025649, 18.07441], [-0.058758, 7.851049, 12.250539], [-0.058758, 7.851049, 15.162474], [-0.058758, 7.851049, 18.07441], [-0.058758, 7.851049, 0.0], [1.377301, 1.873881, 10.79457], [1.377301, 1.873881, 13.706507], [1.377301, 1.873881, 16.618443], [1.377301, 1.873881, 19.530378], [1.480697, 10.052212, 13.706507], [1.480697, 10.052212, 16.618443], [1.480697, 10.052212, 19.530378], [4.361417, 1.082642, 12.250539], [4.361417, 1.082642, 15.162474], [4.361417, 1.082642, 18.07441], [-1.487827, 10.809181, 12.250539], [-1.487827, 10.809181, 15.162474], [-1.487827, 10.809181, 18.07441], [-1.487827, 10.809181, 0.0], [-0.015688, 4.853231, 10.79457], [-0.015688, 4.853231, 13.706507], [-0.015688, 4.853231, 16.618443], [-0.015688, 4.853231, 19.530378], [2.904098, 7.037479, 13.706507], [2.904098, 7.037479, 16.618443], [2.904098, 7.037479, 19.530378]]}, "structure_after_relaxing_A": {"symbols": ["O", "O", "O", "O", "O", "O", "O", "O", "O", "O", "O", "O", "O", "O", "O", "O", "O", "O", "O", "O", "O", "O", "O", "O", "O", "O", "O", "O", "O", "O", "O", "O", "O", "O", "O", "O", "O", "O", "O", "O", "O", "O", "In", "In", "In", "In", "Ga", "Ga", "Ga", "Ga", "Ga", "Ga", "Al", "Al", "Al", "Al", "Ga", "Ga", "Ga", "Ga", "Ga", "Ga", "Ga", "Ga", "Ga", "Ga", "Ga", "Ga", "Ga", "Ga", "O", "O", "O", "O", "O", "O", "O", "O", "O", "O", "O", "O", "O", "O", "O", "O", "O", "O", "O", "O", "O", "O", "O", "O", "O", "O", "O", "O", "O", "O", "O", "O", "O", "O", "O", "O", "O", "O", "O", "O", "O", "O", "Al", "Al", "Al", "Al", "Al", "Al", "Al", "Al", "Al", "Al", "Al", "Al", "Al", "Al", "Al", "Al", "Al", "Ga", "Ga", "Ga", "Ga", "Ga", "Ga", "Ga", "Ga", "Ga", "Ga", "Ga"], "cell": [[5.809, 0.0, 0.0], [-2.925066, 11.899769, 0.0], [0.0, 0.0, 20.986346]], "positions": [[0.139075, 1.870392, -0.010915], [0.102603, 1.83299, 3.094099], [0.108369, 1.820526, 6.168326], [0.14215, 1.862595, 9.303514], [2.702357, 1.9102, 3.098208], [2.705071, 1.898684, 6.168326], [2.70224, 1.913831, 9.288881], [0.072743, 6.004848, 0.033802], [0.100336, 5.996335, 3.096431], [0.097661, 5.990014, 6.168326], [0.06905, 5.932732, 9.258661], [2.896054, 6.200214, 3.093253], [2.887297, 6.192791, 6.168326], [2.869287, 6.173005, 9.205301], [0.136502, 9.83735, 0.033888], [0.154646, 9.879657, 3.085563], [0.155158, 9.88106, 6.168326], [0.147371, 9.877823, 9.260383], [2.657688, 9.92555, 3.088901], [2.656668, 9.942785, 6.168326], [2.657505, 9.968919, 9.239059], [1.368248, 11.853715, 1.556842], [1.370911, 11.841044, 4.626245], [1.374928, 11.858305, 7.72492], [1.493403, 3.831803, 1.551345], [1.487696, 3.821811, 4.626245], [1.497237, 3.818822, 7.723234], [1.53579, 3.795191, 10.89348], [4.382739, 3.944534, 1.54364], [4.365185, 3.966412, 4.626245], [4.359712, 3.941462, 7.729149], [-1.220693, 7.990971, 1.506314], [-1.253187, 8.006634, 4.626245], [-1.249533, 8.002813, 7.715888], [-1.261041, 7.942609, 10.812459], [1.299181, 8.117232, 1.515007], [1.317648, 8.125497, 4.626245], [1.312077, 8.128761, 7.717354], [-1.464086, 11.782595, 1.583164], [-1.466552, 11.758752, 4.626245], [-1.464012, 11.779587, 7.694569], [-1.440167, 11.85677, 10.727182], [3.002763, 4.070908, -0.000384], [2.993947, 4.073036, 3.081419], [2.988538, 4.06399, 6.168326], [2.998609, 4.066644, 9.295942], [-0.066195, 7.918792, 3.078312], [-0.062183, 7.920304, 6.168326], [-0.072951, 7.886316, 9.266623], [1.281171, 1.801849, 1.55665], [1.283253, 1.776055, 4.626245], [1.281334, 1.797385, 7.719499], [1.492156, 10.01679, 1.563767], [1.506962, 10.015277, 4.626245], [1.503268, 10.022326, 7.709736], [1.491345, 10.033043, 10.749879], [4.328296, 0.989141, 0.035853], [4.298124, 0.96142, 3.096216], [4.30332, 0.946083, 6.168326], [4.327892, 0.981821, 9.260831], [-1.50746, 10.755121, 3.09859], [-1.503131, 10.758053, 6.168326], [-1.49919, 10.788463, 9.23293], [0.047913, 4.983414, 1.559606], [0.044103, 4.976214, 4.626245], [0.040235, 4.957122, 7.699596], [2.930629, 7.226959, 1.571809], [2.921489, 7.195474, 4.626245], [2.918248, 7.205125, 7.695989], [2.907792, 7.112062, 10.774732], [0.165955, 1.821443, 12.240095], [0.163925, 1.878439, 15.162474], [0.16516, 1.832044, 18.067357], [2.797089, 2.029104, 12.243634], [2.797499, 2.056325, 15.162474], [2.793364, 2.03629, 18.078202], [2.701554, 1.919727, 0.012078], [0.074593, 6.005095, 12.244416], [0.053176, 5.965688, 15.162474], [0.07936, 6.009751, 18.051289], [2.837404, 5.938988, 12.204871], [2.836162, 5.921722, 15.162474], [2.845011, 5.954308, 18.110568], [2.865317, 6.164783, 0.091505], [0.129368, 9.829192, 12.249879], [0.130848, 9.830662, 15.162474], [0.13003, 9.829275, 18.061583], [2.666558, 9.980558, 12.232247], [2.664833, 9.999186, 15.162474], [2.672065, 9.968427, 18.076757], [2.655718, 9.969119, 0.055714], [4.293351, -0.002823, 10.818584], [4.303725, 0.063635, 13.710389], [4.303023, 0.070143, 16.618443], [4.291357, -0.006172, 19.477733], [1.583066, 3.829033, 13.708938], [1.584389, 3.829642, 16.618443], [1.534433, 3.812111, 19.406649], [4.251833, 3.986433, 10.959636], [4.150267, 4.019712, 13.730028], [4.149592, 4.006646, 16.618443], [4.268352, 3.995822, 19.345342], [-1.261857, 7.891001, 13.708537], [-1.25969, 7.895209, 16.618443], [-1.227539, 7.937351, 19.53931], [1.308158, 8.090529, 10.799754], [1.301032, 8.054072, 13.707932], [1.298085, 8.052184, 16.618443], [1.295854, 8.084325, 19.540917], [1.520919, -0.010915, 13.689148], [1.521099, 0.006752, 16.618443], [1.488519, -0.040646, 19.568493], [2.957655, 4.014741, 12.293967], [2.960225, 4.025649, 15.162474], [2.957011, 4.030198, 18.029933], [-0.053027, 7.88125, 12.25914], [-0.058758, 7.851049, 15.162474], [-0.052687, 7.878132, 18.062993], [-0.042963, 7.904623, 0.025514], [1.347458, 1.818633, 10.774019], [1.373463, 1.85173, 13.69751], [1.377301, 1.873881, 16.618443], [1.351225, 1.824555, 19.519414], [1.484442, 10.053149, 13.69927], [1.480697, 10.052212, 16.618443], [1.485788, 10.029314, 19.546821], [4.355997, 1.056908, 12.241909], [4.361417, 1.082642, 15.162474], [4.355208, 1.071483, 18.071874], [-1.490434, 10.796457, 12.218744], [-1.487827, 10.809181, 15.162474], [-1.490978, 10.802245, 18.080377], [-1.494562, 10.772396, 0.059662], [0.019931, 4.891824, 10.791598], [-0.01582, 4.870658, 13.692448], [-0.015688, 4.853231, 16.618443], [0.026128, 4.921486, 19.514666], [2.902938, 7.031613, 13.692324], [2.904098, 7.037479, 16.618443], [2.923803, 7.135226, 19.532378]]}}, "run_times": ["r²SCAN relaxation of a strained layer in the DFT code (20 atoms): 48 s on 16 vCPUs (AMD EPYC).", "r²SCAN bands and permittivity of a strained layer in the DFT code (20 atoms): 122 s on 16 vCPUs (AMD EPYC).", "r²SCAN, HSE06, dielectric-dependent hybrid and spin–orbit levels of a strained layer in the DFT code (20 atoms): 103 s on 16 vCPUs (AMD EPYC).", "r²SCAN relaxation of a strained layer in the DFT code (20 atoms): 55 s on 16 vCPUs (AMD EPYC).", "r²SCAN bands and permittivity of a strained layer in the DFT code (20 atoms): 262 s on 16 vCPUs (AMD EPYC).", "r²SCAN, HSE06, dielectric-dependent hybrid and spin–orbit levels of a strained layer in the DFT code (20 atoms): 74 s on 16 vCPUs (AMD EPYC).", "r²SCAN relaxation of the superlattice (140 atoms): 150 s on 16 vCPUs (AMD EPYC)."]}